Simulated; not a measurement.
{"formula": "CoSn2", "space_group": "I4/mcm", "property": "a calculation that gave no result", "of": {"calculation": "a swap", "settings": {"elements": "metals"}}, "method": {"name": "a swap, for the crystal as relaxed in r²SCAN", "program": "dft"}, "notes": ["The remaining notes are on the crystal's structure and ground state.", "A real form can lie above another if it is made at high pressure or temperature. DFT can also misrank two forms, as r²SCAN puts rutile above anatase, and hcp Co above bcc.", "r²SCAN puts the magnetic metals Cr, Fe and Co too low in energy beside many of their compounds, so one that has been made can seem unstable, most of all where that element is among its competing phases. r²SCAN puts grey tin, the reference for Sn, about 0.1 eV per atom too far below white tin, the metal (against the real difference in Mehl et al., arXiv:2010.07168). So a metal's formation energy can be about 0.1 eV too high for each Sn atom, as our fit to measured intermetallics also finds, with a wide scatter. That changes its energy above the hull only where elemental Sn is a competing phase.", "r²SCAN can give a metal moments that are too large, or that the real one lacks, and can choose the wrong order."], "structure": {"cell": {"a": 6.32, "c": 5.452}, "sites": [["Co", "4a", 0, 0, 0.25], ["Sn", "8h", 0.1671, 0.6671, 0]], "relaxed_in": "r²SCAN", "starting_structure": "a measured one from the Crystallography Open Database"}, "ground_state": {"method": "r²SCAN", "program": "dft", "energy_above_hull_meV_per_atom": 112, "magnetic_order": "antiferromagnetic"}, "notes_on_the_results": {"notes": ["The calculation didn't finish.", "The remaining notes are on the crystal's structure and ground state.", "Another structure of this formula, one built by analogy with a form of IrSn₂, in space group Fm-3m, lies 55 meV per atom below the crystal."]}, "run_times": {"this_calculation": ["The learned potential PET-OMat, relaxations of a supercell with an antisite pair (48 atoms, 1 defect position): 20 s on 16 vCPUs (Intel Xeon).", "r²SCAN relaxation in a fixed cell, with its SCF unconverged (48 atoms, 3×3×3 k-mesh, spin-polarised): 22 min on 16 vCPUs (AMD EPYC).", "r²SCAN relaxation in a fixed cell, unfinished (48 atoms, 3×3×3 k-mesh, spin-polarised): 5.0 h on 32 vCPUs (AMD EPYC).", "r²SCAN single point (12 atoms, 768 k-points, spin-polarised): 14 s on 16 vCPUs (AMD EPYC).", "r²SCAN single point (12 atoms, 108 k-points, spin-polarised): 14 s on 4 vCPUs (AMD EPYC).", "Together these used 166 vCPU-hours."]}}